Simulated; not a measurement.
{"pair": "F–Se", "atomic_numbers": [9, 34], "series": ["Short-range repulsion between F and another atom", "Short-range repulsion between Se and another atom"], "about": "The energy of two neutral atoms as they're pushed together, over that of the separate atoms in the same method. It sets how an ion scatters and slows in plasma etching, sputtering and implantation. Each value is that of the lowest electronic state found with the nuclei at rest. A real collision can be too fast to stay in that state, and can eject electrons, and in a solid the neighbours change the last few eV.", "method": "All-electron calculations in PySCF, spin-unrestricted, with scalar relativity (spin-free X2C), Gaussian nuclei, density fitting and no spin–orbit coupling. The basis is Dyall's uncontracted all-electron triple-zeta one, to which we added even-tempered diffuse functions, and d and f functions in its gaps. It has no counterpoise correction. Of the functionals, r²SCAN is the main one, and only ωB97M-V has a term for dispersion.", "search": "At each distance r²SCAN searched the spins and the numbers of filled σ, π, δ and φ orbitals, in the like double-zeta basis, with real orbitals and the symmetry C2v. It moved one electron at a time, tried the neighbouring distances' configurations and orbitals, and tried opposite spins on the two atoms. The other methods ranked up to twelve of its configurations within 2 eV of its lowest, in that basis. Its own lowest few and each of theirs were then run in the triple-zeta basis, where each method gives its lowest. They all start from r²SCAN's orbitals, so they can miss a state that it puts higher or lacks, as where Hartree–Fock would part the two spins further, or slide into another of the same symmetry. No solution's stability was tested, so one may be a saddle point, and too high. For each free atom, up to eight within 2 eV were run in every method. A d-block atom was also run from every high-spin filling of its s and d orbitals, and of their hybrids. Under about 100 eV, Hartree–Fock then made a like search of its own for the pair, and gives the lower of its two results. MP2 and CCSD(T) weren't run on that search's states.", "correlated_methods": "CCSD(T) is unrestricted MP2 in the triple-zeta basis, plus the difference between CCSD(T) and MP2 in the double-zeta one, without its highest empty orbitals. For the pair it's the lowest over the configurations that are lowest in r²SCAN, ωB97M-V or MP2. A run with an amplitude over 0.6 has broken down, and isn't counted, for the pair or for an atom. CCSD(T) also needs the same Hartree–Fock determinant in both bases. So under 100 eV it isn't given where a jump in the difference between their MP2 correlation energies suggests otherwise, as at about 0.2% of points. MP2 and CCSD(T) correlate the outer 33 of the 43 electrons, and are given only at distances where a gap still lies between those and the rest. In MP2 tests of four heavy pairs that freeze shallow shells, that raised the repulsion by up to 4% at 20 to 110 eV, and by up to 16% at a few eV.", "formulas": "ZBL, Kr–C and Molière aren't calculations of this pair. They're the general screened Coulomb formulas that simulators of sputtering and implantation use, with the last two on Firsov's screening length, as in SDTrimSP's manual (Mutzke et al., report IPP 2019-02).", "numerical_checks": "A sample of 89 pairs was searched again, about twice as widely. Atoms with open d shells are the hardest to search, and there is one such atom in 39 of those pairs, and two in 14. Of the sample's 1845 distances, the second search was over 0.05 eV lower at 5 (at worst by 0.08 eV, for Mg–La at 2.2 Å, or 4% of its energy of 2.11 eV), and the first at 4 (at worst by 0.12 eV, for Br–Zr at 2 Å, or 7.1% of its energy of -1.67 eV). At 24 test geometries of 12 pairs, a much finer grid, exact integrals on the same density, and dropping fewer nearly dependent functions each moved r²SCAN's repulsion by at most 0.004 eV, and at most 0.7%.", "lab_check": "This sort of pair hasn't been checked against measurements, which we have only for pairs of noble gases. Pairs of noble gases missed our check against 26 curves of 14 pairs, which were fitted to the scattering of fast beams between 1954 and 1974, and mostly come from one review (Leonas, Sov. Phys. Usp. 15, 266 (1973)). At the middles of those curves, from 0.4 to 78 eV, r²SCAN's closest approach is off by a mean 5.4% (the mark was 5%, the signed mean is +3.7% and the worst 13%), CCSD(T)'s by 5.4% and the ZBL formula's by 9.7%. In its changes between pairs, of a mean 0.61 Å, r²SCAN is off by 21% (the mark was a third), with the right sign in 219 of the 222 over 0.1 Å.", "free_atoms_in_r²SCAN": {"F": {"spin": 1, "highest_filled_level_eV": -10.77}, "Se": {"spin": 2, "highest_filled_level_eV": -5.98}}, "energies_eV": [{"distance_Å": 0.15, "r²SCAN": 10196.3, "LDA": 10184.9, "PBE0": 10194.2, "ωB97M-V": 10197.1, "Hartree–Fock": 10199.3, "MP2": 10195.5, "CCSD(T)": 10195.5, "ZBL": 10319.6, "Kr–C": 10374.3, "Molière": 9950.9}, {"distance_Å": 0.2, "r²SCAN": 5878.1, "LDA": 5867.4, "PBE0": 5876.2, "ωB97M-V": 5878.7, "Hartree–Fock": 5880.7, "MP2": 5876.9, "CCSD(T)": 5876.9, "ZBL": 5947.3, "Kr–C": 6025.1, "Molière": 5819.6}, {"distance_Å": 0.25, "r²SCAN": 3775.4, "LDA": 3765.0, "PBE0": 3774.8, "ωB97M-V": 3777.1, "Hartree–Fock": 3783.3, "MP2": 3777.6, "CCSD(T)": 3778.1, "ZBL": 3721.5, "Kr–C": 3815.8, "Molière": 3741.5}, {"distance_Å": 0.3, "r²SCAN": 2489.8, "LDA": 2481.4, "PBE0": 2489.1, "ωB97M-V": 2491.1, "Hartree–Fock": 2495.1, "MP2": 2490.8, "CCSD(T)": 2491.2, "ZBL": 2461.0, "Kr–C": 2555.7, "Molière": 2565.5}, {"distance_Å": 0.35, "r²SCAN": 1688.4, "LDA": 1681.4, "PBE0": 1687.8, "ωB97M-V": 1689.3, "Hartree–Fock": 1693.4, "MP2": 1688.7, "CCSD(T)": 1689.1, "ZBL": 1695.1, "Kr–C": 1780.6, "Molière": 1841.6}, {"distance_Å": 0.4, "r²SCAN": 1180.1, "LDA": 1173.8, "PBE0": 1179.5, "ωB97M-V": 1180.8, "Hartree–Fock": 1184.5, "MP2": 1180.2, "CCSD(T)": 1180.4, "ZBL": 1205.4, "Kr–C": 1277.9, "Molière": 1366.8}, {"distance_Å": 0.45, "r²SCAN": 847.1, "LDA": 841.6, "PBE0": 846.7, "ωB97M-V": 847.8, "Hartree–Fock": 850.4, "MP2": 847.3, "CCSD(T)": 847.5, "ZBL": 879.5, "Kr–C": 938.8, "Molière": 1039.8}, {"distance_Å": 0.5, "r²SCAN": 623.5, "LDA": 618.5, "PBE0": 623.0, "ωB97M-V": 624.1, "Hartree–Fock": 626.2, "MP2": 623.6, "CCSD(T)": 623.8, "ZBL": 655.4, "Kr–C": 703.1, "Molière": 805.8}, {"distance_Å": 0.6, "r²SCAN": 360.3, "LDA": 356.0, "PBE0": 360.0, "ωB97M-V": 361.0, "Hartree–Fock": 363.7, "MP2": 360.6, "CCSD(T)": 360.9, "ZBL": 382.9, "Kr–C": 413.2, "Molière": 503.5}, {"distance_Å": 0.7, "r²SCAN": 215.8, "LDA": 212.1, "PBE0": 215.6, "ωB97M-V": 216.4, "Hartree–Fock": 219.6, "MP2": 215.8, "CCSD(T)": 216.4, "ZBL": 235.5, "Kr–C": 255.0, "Molière": 326.2}, {"distance_Å": 0.8, "r²SCAN": 125.7, "LDA": 122.7, "PBE0": 125.5, "ωB97M-V": 126.1, "Hartree–Fock": 128.5, "MP2": 125.5, "CCSD(T)": 126.0, "ZBL": 150.5, "Kr–C": 163.5, "Molière": 216.5}, {"distance_Å": 0.9, "r²SCAN": 70.94, "LDA": 68.59, "PBE0": 70.89, "ωB97M-V": 71.31, "Hartree–Fock": 73.12, "MP2": 70.77, "CCSD(T)": 71.14, "ZBL": 99.12, "Kr–C": 107.9, "Molière": 146.2}, {"distance_Å": 1.0, "r²SCAN": 38.79, "LDA": 36.82, "PBE0": 38.78, "ωB97M-V": 39.07, "Hartree–Fock": 40.64, "MP2": 38.63, "CCSD(T)": 38.94, "ZBL": 66.82, "Kr–C": 72.96, "Molière": 100.0}, {"distance_Å": 1.1, "r²SCAN": 20.12, "LDA": 18.39, "PBE0": 20.12, "ωB97M-V": 20.33, "Hartree–Fock": 21.84, "MP2": 19.98, "CCSD(T)": 20.25, "ZBL": 45.95, "Kr–C": 50.24, "Molière": 69.16}, {"distance_Å": 1.2, "r²SCAN": 9.328, "LDA": 7.746, "PBE0": 9.341, "ωB97M-V": 9.47, "Hartree–Fock": 11.04, "MP2": 9.202, "CCSD(T)": 9.459, "ZBL": 32.13, "Kr–C": 35.11, "Molière": 48.22}, {"distance_Å": 1.3, "r²SCAN": 3.132, "LDA": 1.646, "PBE0": 3.156, "ωB97M-V": 3.227, "Hartree–Fock": 4.893, "MP2": 3.027, "CCSD(T)": 3.275, "ZBL": 22.82, "Kr–C": 24.82, "Molière": 33.86}, {"distance_Å": 1.4, "r²SCAN": -0.359, "LDA": -1.782, "PBE0": -0.323, "ωB97M-V": -0.296, "Hartree–Fock": 1.492, "MP2": -0.444, "CCSD(T)": -0.201, "ZBL": 16.43, "Kr–C": 17.72, "Molière": 23.91}, {"distance_Å": 1.5, "r²SCAN": -2.243, "LDA": -3.624, "PBE0": -2.191, "ωB97M-V": -2.198, "Hartree–Fock": -0.285, "MP2": -2.309, "CCSD(T)": -2.072, "ZBL": 11.98, "Kr–C": 12.75, "Molière": 16.98}], "closest_approach": {"about": "The turning point of a head-on collision with that energy in the centre-of-mass frame, by interpolating each method's energies.", "values": [{"energy_eV": 1, "distance_Å": {"r²SCAN": 1.354, "LDA": 1.315, "PBE0": 1.355, "ωB97M-V": 1.356, "Hartree–Fock": 1.419, "MP2": 1.351, "CCSD(T)": 1.358, "ZBL": 2.431, "Kr–C": 2.325, "Molière": 2.368}, "formulas'_errors_in_%_of_r²SCAN's_distance": {"ZBL": 79.6, "Kr–C": 71.7, "Molière": 74.9}, "of_the_methods_but_Hartree–Fock": {"spread_in_%_of_r²SCAN's_distance": 3.2, "against_ZBL": "all stop the atoms closer together"}}, {"energy_eV": 3, "distance_Å": {"r²SCAN": 1.303, "LDA": 1.272, "PBE0": 1.303, "ωB97M-V": 1.305, "Hartree–Fock": 1.349, "MP2": 1.301, "CCSD(T)": 1.306, "ZBL": 1.986, "Kr–C": 1.96, "Molière": 2.024}, "formulas'_errors_in_%_of_r²SCAN's_distance": {"ZBL": 52.4, "Kr–C": 50.4, "Molière": 55.3}, "of_the_methods_but_Hartree–Fock": {"spread_in_%_of_r²SCAN's_distance": 2.6, "against_ZBL": "all stop the atoms closer together"}}, {"energy_eV": 10, "distance_Å": {"r²SCAN": 1.192, "LDA": 1.174, "PBE0": 1.192, "ωB97M-V": 1.194, "Hartree–Fock": 1.213, "MP2": 1.19, "CCSD(T)": 1.193, "ZBL": 1.559, "Kr–C": 1.575, "Molière": 1.657}, "formulas'_errors_in_%_of_r²SCAN's_distance": {"ZBL": 30.8, "Kr–C": 32.1, "Molière": 39.0}, "of_the_methods_but_Hartree–Fock": {"spread_in_%_of_r²SCAN's_distance": 1.7, "against_ZBL": "all stop the atoms closer together"}}, {"energy_eV": 30, "distance_Å": {"r²SCAN": 1.04, "LDA": 1.031, "PBE0": 1.04, "ωB97M-V": 1.042, "Hartree–Fock": 1.05, "MP2": 1.04, "CCSD(T)": 1.041, "ZBL": 1.22, "Kr–C": 1.245, "Molière": 1.335}, "formulas'_errors_in_%_of_r²SCAN's_distance": {"ZBL": 17.2, "Kr–C": 19.7, "Molière": 28.3}, "of_the_methods_but_Hartree–Fock": {"spread_in_%_of_r²SCAN's_distance": 1.0, "against_ZBL": "all stop the atoms closer together"}}, {"energy_eV": 100, "distance_Å": {"r²SCAN": 0.841, "LDA": 0.836, "PBE0": 0.84, "ωB97M-V": 0.841, "Hartree–Fock": 0.845, "MP2": 0.84, "CCSD(T)": 0.841, "ZBL": 0.898, "Kr–C": 0.919, "Molière": 1.0}, "formulas'_errors_in_%_of_r²SCAN's_distance": {"ZBL": 6.8, "Kr–C": 9.3, "Molière": 19.0}, "of_the_methods_but_Hartree–Fock": {"spread_in_%_of_r²SCAN's_distance": 0.6, "against_ZBL": "all stop the atoms closer together"}}, {"energy_eV": 300, "distance_Å": {"r²SCAN": 0.636, "LDA": 0.633, "PBE0": 0.635, "ωB97M-V": 0.636, "Hartree–Fock": 0.638, "MP2": 0.636, "CCSD(T)": 0.636, "ZBL": 0.649, "Kr–C": 0.665, "Molière": 0.72}, "formulas'_errors_in_%_of_r²SCAN's_distance": {"ZBL": 2.1, "Kr–C": 4.7, "Molière": 13.3}, "of_the_methods_but_Hartree–Fock": {"spread_in_%_of_r²SCAN's_distance": 0.5, "against_ZBL": "all stop the atoms closer together"}}, {"energy_eV": 1000, "distance_Å": {"r²SCAN": 0.4245, "LDA": 0.4236, "PBE0": 0.4244, "ωB97M-V": 0.4246, "Hartree–Fock": 0.4251, "MP2": 0.4245, "CCSD(T)": 0.4245, "ZBL": 0.4292, "Kr–C": 0.4395, "Molière": 0.4574}, "formulas'_errors_in_%_of_r²SCAN's_distance": {"ZBL": 1.1, "Kr–C": 3.5, "Molière": 7.8}, "of_the_methods_but_Hartree–Fock": {"spread_in_%_of_r²SCAN's_distance": 0.2, "against_ZBL": "all stop the atoms closer together"}}, {"energy_eV": 3000, "distance_Å": {"r²SCAN": 0.2772, "LDA": 0.2768, "PBE0": 0.2772, "ωB97M-V": 0.2773, "Hartree–Fock": 0.2775, "MP2": 0.2773, "CCSD(T)": 0.2773, "ZBL": 0.2754, "Kr–C": 0.2793, "Molière": 0.2784}, "formulas'_errors_in_%_of_r²SCAN's_distance": {"ZBL": -0.7, "Kr–C": 0.8, "Molière": 0.4}, "of_the_methods_but_Hartree–Fock": {"spread_in_%_of_r²SCAN's_distance": 0.2, "against_ZBL": "all stop the atoms farther apart"}}]}, "momentum_transfer_cross_section": {"about": "The classical scattering integral of 1 − cos θ over the impact area, at that energy in the centre-of-mass frame, by our own quadrature. A calculated curve counts only where it's positive, so the pair's attraction is left out. The nuclear stopping is the energy that the moving atom loses to one at rest, integrated over the impact area, and so is that area times half its loss in a head-on collision. It's for the elements' mean masses, and leaves out electronic stopping.", "values": [{"energy_eV": 100, "area_Å²": {"r²SCAN": 2.58, "LDA": 2.55, "PBE0": 2.58, "ωB97M-V": 2.58, "Hartree–Fock": 2.6, "MP2": 2.57, "CCSD(T)": 2.58, "ZBL": 3.08, "Kr–C": 3.23, "Molière": 3.79}, "formulas'_errors_in_%_of_r²SCAN's_area": {"ZBL": 19.5, "Kr–C": 25.4, "Molière": 47.3}, "nuclear_stopping": {"F on Se": {"energy_in_the_laboratory_eV": 124, "eV_Å²": {"r²SCAN": 99.9, "ZBL": 119.0}}, "Se on F": {"energy_in_the_laboratory_eV": 516, "eV_Å²": {"r²SCAN": 415.0, "ZBL": 496.0}}}}, {"energy_eV": 300, "area_Å²": {"r²SCAN": 1.58, "LDA": 1.57, "PBE0": 1.58, "ωB97M-V": 1.59, "Hartree–Fock": 1.6, "MP2": 1.58, "CCSD(T)": 1.59, "ZBL": 1.67, "Kr–C": 1.76, "Molière": 2.08}, "formulas'_errors_in_%_of_r²SCAN's_area": {"ZBL": 5.7, "Kr–C": 11.1, "Molière": 31.6}, "nuclear_stopping": {"F on Se": {"energy_in_the_laboratory_eV": 372, "eV_Å²": {"r²SCAN": 184.0, "ZBL": 195.0}}, "Se on F": {"energy_in_the_laboratory_eV": 1547, "eV_Å²": {"r²SCAN": 766.0, "ZBL": 809.0}}}}, {"energy_eV": 1000, "area_Å²": {"r²SCAN": 0.753, "LDA": 0.749, "PBE0": 0.753, "ωB97M-V": 0.754, "Hartree–Fock": 0.756, "MP2": 0.753, "CCSD(T)": 0.754, "ZBL": 0.771, "Kr–C": 0.81, "Molière": 0.915}, "formulas'_errors_in_%_of_r²SCAN's_area": {"ZBL": 2.3, "Kr–C": 7.5, "Molière": 21.5}, "nuclear_stopping": {"F on Se": {"energy_in_the_laboratory_eV": 1241, "eV_Å²": {"r²SCAN": 292.0, "ZBL": 299.0}}, "Se on F": {"energy_in_the_laboratory_eV": 5157, "eV_Å²": {"r²SCAN": 1210.0, "ZBL": 1240.0}}}}, {"energy_eV": 3000, "area_Å²": {"r²SCAN": 0.339, "LDA": 0.338, "PBE0": 0.339, "ωB97M-V": 0.339, "Hartree–Fock": 0.34, "MP2": 0.339, "CCSD(T)": 0.339, "ZBL": 0.339, "Kr–C": 0.352, "Molière": 0.366}, "formulas'_errors_in_%_of_r²SCAN's_area": {"ZBL": -0.2, "Kr–C": 3.9, "Molière": 8.0}, "nuclear_stopping": {"F on Se": {"energy_in_the_laboratory_eV": 3722, "eV_Å²": {"r²SCAN": 395.0, "ZBL": 394.0}}, "Se on F": {"energy_in_the_laboratory_eV": 15470, "eV_Å²": {"r²SCAN": 1640.0, "ZBL": 1640.0}}}}]}, "electronic_states": {"about": "In r²SCAN. The screening is the energy as a share of the bare nuclei's repulsion. The spin is the excess of electrons with one spin over those with the other, or 2S. Where S² is well over S(S + 1), the determinant mixes several spin states, and its spin needn't be the true ground state's. Other methods' spins are given where their lowest configuration's differs. A dipole is positive if the second atom's end is. The next configuration's energy is over the lowest's, and is given only where one that was run lies within 1 eV. It has to differ in its numbers of σ, π, δ or φ electrons, or of doubly filled orbitals.", "values": [{"distance_Å": 0.15, "screening": 0.347, "electrons": "19 σ, 20 π, 4 δ", "spin": 1, "S²": 0.75, "highest_filled_level_eV": -3.83, "dipole_D": -0.03, "starts_tried": 13}, {"distance_Å": 0.2, "screening": 0.267, "electrons": "19 σ, 20 π, 4 δ", "spin": 1, "S²": 0.75, "highest_filled_level_eV": -3.69, "dipole_D": -0.37, "next_configuration_eV": 0.96, "starts_tried": 16}, {"distance_Å": 0.25, "screening": 0.214, "electrons": "20 σ, 19 π, 4 δ", "spin": 1, "S²": 0.76, "highest_filled_level_eV": -2.62, "dipole_D": -4.55, "spin_in_other_methods": {"Hartree–Fock": 3}, "next_configuration_eV": 0.18, "starts_tried": 18}, {"distance_Å": 0.3, "screening": 0.17, "electrons": "20 σ, 19 π, 4 δ", "spin": 1, "S²": 0.75, "highest_filled_level_eV": -2.8, "dipole_D": -3.01, "spin_in_other_methods": {"Hartree–Fock": 3}, "next_configuration_eV": 0.24, "starts_tried": 18}, {"distance_Å": 0.35, "screening": 0.134, "electrons": "20 σ, 19 π, 4 δ", "spin": 1, "S²": 0.75, "highest_filled_level_eV": -3.49, "dipole_D": -1.77, "next_configuration_eV": 0.85, "starts_tried": 14}, {"distance_Å": 0.4, "screening": 0.107, "electrons": "20 σ, 19 π, 4 δ", "spin": 1, "S²": 0.75, "highest_filled_level_eV": -4.54, "dipole_D": -0.44, "next_configuration_eV": 0.62, "starts_tried": 12}, {"distance_Å": 0.45, "screening": 0.0865, "electrons": "19 σ, 20 π, 4 δ", "spin": 1, "S²": 0.76, "highest_filled_level_eV": -5.04, "dipole_D": -1.24, "starts_tried": 9}, {"distance_Å": 0.5, "screening": 0.0708, "electrons": "19 σ, 20 π, 4 δ", "spin": 1, "S²": 0.76, "highest_filled_level_eV": -4.47, "dipole_D": -0.58, "starts_tried": 8}, {"distance_Å": 0.6, "screening": 0.0491, "electrons": "19 σ, 20 π, 4 δ", "spin": 1, "S²": 0.75, "highest_filled_level_eV": -4.49, "dipole_D": -4.03, "starts_tried": 8}, {"distance_Å": 0.7, "screening": 0.0343, "electrons": "20 σ, 19 π, 4 δ", "spin": 1, "S²": 0.76, "highest_filled_level_eV": -4.3, "dipole_D": -3.88, "starts_tried": 9}, {"distance_Å": 0.8, "screening": 0.0228, "electrons": "20 σ, 19 π, 4 δ", "spin": 1, "S²": 0.76, "highest_filled_level_eV": -3.84, "dipole_D": -3.65, "starts_tried": 9}, {"distance_Å": 0.9, "screening": 0.0145, "electrons": "20 σ, 19 π, 4 δ", "spin": 1, "S²": 0.76, "highest_filled_level_eV": -3.76, "dipole_D": -3.35, "starts_tried": 8}, {"distance_Å": 1.0, "screening": 0.0088, "electrons": "20 σ, 19 π, 4 δ", "spin": 1, "S²": 0.76, "highest_filled_level_eV": -3.86, "dipole_D": -2.93, "starts_tried": 8}, {"distance_Å": 1.1, "screening": 0.00502, "electrons": "20 σ, 19 π, 4 δ", "spin": 1, "S²": 0.76, "highest_filled_level_eV": -4.08, "dipole_D": -2.4, "starts_tried": 8}, {"distance_Å": 1.2, "screening": 0.00254, "electrons": "20 σ, 19 π, 4 δ", "spin": 1, "S²": 0.76, "highest_filled_level_eV": -4.35, "dipole_D": -1.8, "starts_tried": 5}, {"distance_Å": 1.3, "screening": 0.000924, "electrons": "20 σ, 19 π, 4 δ", "spin": 1, "S²": 0.76, "highest_filled_level_eV": -4.67, "dipole_D": -1.17, "starts_tried": 5}, {"distance_Å": 1.4, "screening": -0.000114, "electrons": "20 σ, 19 π, 4 δ", "spin": 1, "S²": 0.76, "highest_filled_level_eV": -4.99, "dipole_D": -0.56, "starts_tried": 5}, {"distance_Å": 1.5, "screening": -0.000764, "electrons": "20 σ, 19 π, 4 δ", "spin": 1, "S²": 0.75, "highest_filled_level_eV": -5.31, "dipole_D": 0.03, "starts_tried": 6}]}, "convergence_with_the_basis": [{"distance_Å": 0.3, "r²SCAN_eV": {"double_zeta": 2510.5, "triple_zeta": 2489.8, "quadruple_zeta": 2488.4}, "triple_over_quadruple_in_%": 0.1}, {"distance_Å": 0.6, "r²SCAN_eV": {"double_zeta": 364.4, "triple_zeta": 360.3, "quadruple_zeta": 359.8}, "triple_over_quadruple_in_%": 0.1}, {"distance_Å": 1.0, "r²SCAN_eV": {"double_zeta": 39.08, "triple_zeta": 38.79, "quadruple_zeta": 38.74}, "triple_over_quadruple_in_%": 0.1}, {"distance_Å": 1.3, "r²SCAN_eV": {"double_zeta": 3.259, "triple_zeta": 3.132, "quadruple_zeta": 3.11}, "triple_over_quadruple_in_%": 0.7}], "against_VASP": {"about": "How close VASP's PAW files can come. These are other runs than those above: r²SCAN without spin and with Fermi smearing of 0.3 eV, for the pair and its atoms, so that both codes treat spin and occupations alike. The values are free energies. VASP had its PBE-made files, a cubic box of 11 Å and the stated cutoff. Its error is against PySCF with all electrons, and includes those of its frozen cores, its overlapping spheres, its cutoff and its box, and that of PySCF's basis. The box's reached 3.5% in tests with Cs, at 3 eV. VASP's error is given as a percentage only where the all-electron repulsion is over 3 eV. A null is a run that didn't converge or finish, as VASP's may not where its spheres overlap far.", "values": [{"distance_Å": 0.7, "all_electrons_eV": 214.9, "VASP_eV": {"F and Se at 400 eV": 168.2, "F_h_GW and Se_sv_GW at 900 eV": 258.9}, "error_in_%": {"F and Se at 400 eV": -21.7, "F_h_GW and Se_sv_GW at 900 eV": 20.5}}, {"distance_Å": 0.8, "all_electrons_eV": 124.7, "VASP_eV": {"F and Se at 400 eV": 98.06, "F_h_GW and Se_sv_GW at 900 eV": 137.4}, "error_in_%": {"F and Se at 400 eV": -21.4, "F_h_GW and Se_sv_GW at 900 eV": 10.2}}, {"distance_Å": 0.9, "all_electrons_eV": 69.96, "VASP_eV": {"F and Se at 400 eV": 56.2, "F_h_GW and Se_sv_GW at 900 eV": 73.85}, "error_in_%": {"F and Se at 400 eV": -19.7, "F_h_GW and Se_sv_GW at 900 eV": 5.6}}, {"distance_Å": 1.0, "all_electrons_eV": 37.81, "VASP_eV": {"F and Se at 400 eV": 31.48, "F_h_GW and Se_sv_GW at 900 eV": 39.02}, "error_in_%": {"F and Se at 400 eV": -16.7, "F_h_GW and Se_sv_GW at 900 eV": 3.2}}, {"distance_Å": 1.1, "all_electrons_eV": 19.13, "VASP_eV": {"F and Se at 400 eV": 16.72, "F_h_GW and Se_sv_GW at 900 eV": 19.48}, "error_in_%": {"F and Se at 400 eV": -12.6, "F_h_GW and Se_sv_GW at 900 eV": 1.8}}, {"distance_Å": 1.2, "all_electrons_eV": 8.336, "VASP_eV": {"F and Se at 400 eV": 7.721, "F_h_GW and Se_sv_GW at 900 eV": 8.443}, "error_in_%": {"F and Se at 400 eV": -7.4, "F_h_GW and Se_sv_GW at 900 eV": 1.3}}, {"distance_Å": 1.3, "all_electrons_eV": 2.139, "VASP_eV": {"F and Se at 400 eV": 2.17, "F_h_GW and Se_sv_GW at 900 eV": 2.175}}, {"distance_Å": 1.4, "all_electrons_eV": -1.352, "VASP_eV": {"F and Se at 400 eV": -1.195, "F_h_GW and Se_sv_GW at 900 eV": -1.341}}, {"distance_Å": 1.5, "all_electrons_eV": -3.235, "VASP_eV": {"F and Se at 400 eV": -3.119, "F_h_GW and Se_sv_GW at 900 eV": -3.234}}, {"distance_Å": 1.6, "all_electrons_eV": -4.155, "VASP_eV": {"F and Se at 400 eV": -4.093, "F_h_GW and Se_sv_GW at 900 eV": -4.155}}, {"distance_Å": 1.8, "all_electrons_eV": -4.486, "VASP_eV": {"F and Se at 400 eV": -4.468, "F_h_GW and Se_sv_GW at 900 eV": -4.489}}, {"distance_Å": 2.0, "all_electrons_eV": -3.95, "VASP_eV": {"F and Se at 400 eV": -3.941, "F_h_GW and Se_sv_GW at 900 eV": -3.95}}]}, "run_times": ["a free atom's levels in PySCF, in r²SCAN and then Hartree–Fock, to choose its frozen core, 2 runs (1 atoms): 3 to 7 s each on 16 vCPUs (AMD EPYC).", "all-electron runs of a free atom in PySCF: a search of its configurations in r²SCAN, and then LDA, PBE0, ωB97M-V, Hartree–Fock, MP2 and CCSD(T), 2 runs (1 atoms): 5 to 38 s each on 16 vCPUs (AMD EPYC, Intel Xeon).", "all-electron runs of the pair at each distance in PySCF: a search of its configurations in r²SCAN, and then LDA, PBE0, ωB97M-V, Hartree–Fock, MP2 and CCSD(T) (2 atoms): 2,375 s on 16 vCPUs (AMD EPYC).", "a search of the pair's configurations, in all-electron Hartree–Fock in PySCF (2 atoms): 66 s on 16 vCPUs (Intel Xeon).", "all-electron r²SCAN single points without spin in PySCF, of the pair and its atoms (2 atoms): 33 s on 16 vCPUs (AMD EPYC)."]}